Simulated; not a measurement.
{"formula": "Mg2ZnO3", "space_group": "Cmc2_1", "property": "point defect", "of": {"defect": "Zn vacancy"}, "method": {"name": "HSE06 supercell at one k-point, with the atoms held where r²SCAN left them after a search in PBEsol, and corrected for its size", "program": "VASP 6.6.1, with our DFT code for the band gap and the permittivities, and pydefect 0.10.1 for the correction", "known_error": "This sort of defect wasn't checked systematically, but donors' levels deeper than 0.1 eV were 0.3 eV from measured ones on average, and anion vacancies' 0.5 eV; it binds localised holes less deeply than our study in r²SCAN, by up to 2 eV in the widest gaps."}, "notes": ["Charges from +2 to −2 were calculated, in a supercell of 72 atoms whose images lie 9.8 Å apart. There, at one mean-value k-point, away from Γ, VASP relaxed 40 defect structures with PBEsol, and then, with r²SCAN, the best at each charge that the defect held. A relaxation stops, often at its first step in the second functional, once it is predicted to gain under 4 meV more in the first or 8 meV in the second, and that gain is counted. One that runs out of steps may have up to 50 meV left. The size correction (after Kumagai and Oba) uses a static permittivity of 6.1 to 7.3 by axis.", "The remaining notes are on the crystal's structure and ground state.", "The gap in r²SCAN is typically 20 to 30% too narrow, by our tests."], "caution": "Some of these results are doubtful; see the notes after them.", "values": {"stable_charges": null, "transition_levels": null}, "structure": {"cell": {"a": 9.781, "b": 5.645, "c": 5.131}, "sites": [["Mg", "8b", 0.1663, 0.168, 0], ["Zn", "4a", 0, 0.3324, 0.4979], ["O", "4a", 0, 0.3329, 0.8865], ["O", "8b", 0.1677, 0.1648, 0.3856]], "relaxed_in": "r²SCAN", "starting_structure": "a calculated one from the Alexandria database"}, "ground_state": {"method": "r²SCAN", "program": "our DFT code", "energy_above_hull_meV_per_atom": 72, "magnetic_order": "none"}, "notes_on_the_results": {"notes": ["VASP then ran HSE06 on four of the defect's structures and on the perfect cell, with the atoms held. Those are the states that were stable in r²SCAN or might become so, and the hybrid hasn't tested any other charge. The valence-band top is the perfect cell's highest level, moved by r²SCAN's step from its k-point to the true top, and the gap of 4.3 eV is HSE06's by our DFT code.", "Its levels in HSE06 aren't settled, since not every run finished soundly.", "Counting from the valence-band top, the study from r²SCAN's energies, in the same gap, has (+2/−1) unsettled at 0.53 eV; (−1/−2) at 2.80 eV. That study's energy at a charge of −1 isn't plain r²SCAN's, whose self-interaction tends to spread a carrier. The trapped hole's energy is taken from its orbital, as calculated in the same structure without that carrier. Not all of that study's levels are settled.", "These further numbers aren't settled. By HSE06's own states, at +2, −1 and −2, (+2/−1) lies 0.73 eV above the valence-band top, and (−1/−2) lies 2.07 eV above the valence-band top.", "The remaining notes are on the crystal's structure and ground state.", "Another structure of this formula, one from the Materials Project in space group P-3m1, lies 38 meV per atom below the crystal."]}, "run_times": {"this_property": ["Our DFT code, r²SCAN single point (12 atoms, 72 k-points): 8 s on 4 vCPUs (AMD EPYC).", "Our DFT code, HSE06 single point (12 atoms, 36 k-points): 18 s on 16 vCPUs (AMD EPYC).", "Our DFT code, r²SCAN single point with band energies (12 atoms, 150 k-points, bands at 4 k-points): 12 s on 4 vCPUs (AMD EPYC).", "Our DFT code, r²SCAN DFPT Γ-point phonons, permittivity and Born charges with their ground state (12 atoms, 72 k-points, further k-points of its own for the field's response): 24 s on 16 vCPUs (AMD EPYC).", "pydefect, finite-size charge corrections, 47 runs: 2 to 5 s each on 4 vCPUs, summing to 2.1 min.", "Its runs, timed or not, include those on the perfect crystal, and the semilocal search for the defect's structures."]}}